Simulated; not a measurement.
{"formula": "LaCeSbBr2", "space_group": "P3m1", "property": "relaxed structure and formation energy", "method": {"name": "r²SCAN+rVV10", "program": "dft", "known_error": "On layered crystals in our tests, it missed measured formation enthalpies by 0.08 eV per atom and volumes by 1.9% on average. Its competing phases and elements may have used any of our builds. Put on one zero, their energies agreed within 0.13 meV per atom in nine of ten, but about one magnetic run in fifty ended in another state."}, "notes": ["The values with spin–orbit coupling rest on a further run, with no atom moved and the spins started along c. All the others leave it out.", "The hull is built from a list of measured and predicted phases of these elements, in the same method. Most of those were relaxed by a learned potential and then loosely by DFT, which in a few left the potential's cell as it was.", "The states at the Fermi level are averaged over about 0.1 eV.", "A label such as Br1 counts that element's sites, in the structure's order.", "Our list of phases has no other structure of this formula, so none was compared.", "r²SCAN leaves the 4f electron of trivalent Ce at the Fermi level, which can make an insulator a metal. A partly filled 4f shell has several states in r²SCAN, and a calculation can end in one that is up to 0.1 eV per atom above the lowest.", "Without a U, r²SCAN+rVV10 can turn an insulating oxide or halide with moments into a metal.", "r²SCAN+rVV10 can give a metal moments that are too large, or that the real one lacks, and can choose the wrong order.", "The moment on Ce is the spin alone, without the orbital moment, which opposes the spin and is usually larger."], "caution": "Some of these results are doubtful; see the notes after them.", "values": {"formation_energy_eV_per_atom": -1.806, "energy_above_hull_meV_per_atom": 14, "cohesive_energy_eV_per_atom": 4.67, "band_gap_eV": 0.0, "states_at_fermi_level_per_eV_per_atom": 0.57, "unenhanced_sommerfeld_coefficient_mJ_per_K2_per_mol_of_atoms": 1.34, "density_g_per_cm3": 5.42, "volume_Å3_per_atom": 34.34, "magnetic_order": "ferromagnetic", "kind_of_order_is_decided_in_this_method": false, "net_moment_μB_per_formula_unit": 1.22, "formation_energy_with_spin_orbit_eV_per_atom": -1.804, "band_gap_with_spin_orbit_eV": 0.0, "states_at_fermi_level_with_spin_orbit_per_eV_per_atom": 0.58, "dimensions_of_bonding": 2, "is_polar": true, "nearest_neighbours_Å": {"Ce–Br": 3.08, "La–Br": 3.11, "Ce–Sb": 3.15}, "neighbours": {"La": "3 Br at 3.11 Å and 3 Sb at 3.17 Å", "Ce": "3 Br at 3.08 Å and 3 Sb at 3.15 Å", "Sb": "3 Ce at 3.15 Å and 3 La at 3.17 Å", "Br1": "3 Ce at 3.08 Å", "Br2": "3 La at 3.11 Å"}, "lowest_mixture_of_other_formulas": [{"formula": "LaBr3", "space_group": "P6_3/m", "share_of_atoms": 0.463, "formation_energy_eV_per_atom": -2.301, "structure_is_from": "the Materials Project"}, {"formula": "Ce5Sb3Br", "space_group": "P6_3/mcm", "share_of_atoms": 0.284, "formation_energy_eV_per_atom": -1.301, "structure_is_by_analogy": true}, {"formula": "La6Sb5Br", "space_group": "C2/m", "share_of_atoms": 0.168, "formation_energy_eV_per_atom": -1.578, "structure_is_from": "Alexandria"}, {"formula": "Ce6Sb5Br", "space_group": "C2/m", "share_of_atoms": 0.084, "formation_energy_eV_per_atom": -1.415, "structure_is_from": "Alexandria"}], "energy_above_that_mixture_meV_per_atom": 14}, "structure": {"cell": {"a": 4.462, "c": 9.957}, "sites": [["La", "1a", 0, 0, 0], ["Ce", "1b", "1/3", "2/3", 0.3672], ["Sb", "1c", "2/3", "1/3", 0.1853], ["Br", "1a", 0, 0, 0.5368], ["Br", "1b", "1/3", "2/3", 0.8256]], "relaxed_in": "r²SCAN+rVV10", "before_relaxation": {"source": "a calculated one from the Open Quantum Materials Database", "space_group": "P3m1", "cell": {"a": 4.467, "c": 11.222}, "sites": [["La", "1a", 0, 0, 0], ["Ce", "1b", "1/3", "2/3", 0.3268], ["Sb", "1c", "2/3", "1/3", 0.1633], ["Br", "1a", 0, 0, 0.4843], ["Br", "1b", "1/3", "2/3", 0.8436]]}}, "notes_on_the_results": {"notes": ["DFT reaches this structure both by itself and after a learned potential has taken the relaxation's first steps. No distortion of lower symmetry was looked for, except any that an order of spins or orbitals brings, so the crystal may be unstable against one.", "Another state ties with parallel spins, which are shown by convention.", "The crystal's relaxation moved far from the starting structure.", "Through its 3 Br, La shares corners with 6 La (La–Br–La 92°). Through its 3 Br, Ce shares corners with 6 Ce (Ce–Br–Ce 93°). That count leaves out Sb.", "The strongest bonds, judged by their lengths, form layers, and the shortest contact between those is Br–Br at 3.86 Å.", "The formation energy is relative to double hcp La, fcc Ce, rhombohedral Sb and solid Br₂.", "The magnetic order is undecided, since the lowest states are too close to rank with confidence."]}, "run_times": {"relaxation_and_ground_state": ["The learned potential PET-MAD, first guess at the structure, which DFT may not use (5 atoms): 18 s on 4 vCPUs (AMD EPYC).", "r²SCAN+rVV10 single point, 10 runs (5 atoms, spin-polarised): from 39 s (144 k-points, light settings) to 1.7 min (288 k-points, light settings) on 4 vCPUs (Intel Xeon), summing to 11 min.", "r²SCAN+rVV10 single point, 7 runs (10 atoms, spin-polarised, light settings): from 25 s to 81 s (both of those: 144 k-points) on 16 vCPUs (Intel Xeon), summing to 6.3 min.", "r²SCAN+rVV10 relaxation, 4 runs (spin-polarised): from 2.7 min (10 atoms, 288 k-points, 4 steps) to 3.7 min (5 atoms, 576 k-points, 7 steps) on 16 vCPUs (Intel Xeon), summing to 12 min.", "r²SCAN+rVV10 relaxation, 2 runs (5 atoms, spin-polarised): 1.8 min (108 k-points, 2 steps) and 3.6 min (72 k-points, 8 steps) on 4 vCPUs (Intel Xeon).", "r²SCAN+rVV10 single point (5 atoms, 300 k-points, light settings): 11 s on 4 vCPUs (Intel Xeon).", "r²SCAN+rVV10 single point with band energies (5 atoms, 576 k-points, bands at 191 k-points, spin-polarised): 55 s on 16 vCPUs (Intel Xeon).", "r²SCAN+rVV10 single point with density of states (5 atoms, 144 k-points, 1,152-point k-mesh for the density of states, spin-polarised): 40 s on 16 vCPUs (Intel Xeon).", "r²SCAN+rVV10+SOC single point with density of states (5 atoms, 144 k-points, 1,152-point k-mesh for the density of states): 3.0 min on 16 vCPUs (Intel Xeon).", "Together these used 7.4 vCPU-hours."]}}